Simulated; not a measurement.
{"formula": "Y5Rh2Pt2", "space_group": "Cmce", "property": "orbital make-up of the electronic states", "method": {"name": "r²SCAN, with Löwdin's projections of the states", "program": "our DFT code", "known_error": "In our tests on 61 crystals, our DFT code and VASP agreed within 0.05 eV on a centre and 1 point on a share nine times in ten, but another choice of orbitals often changes a share by 10 to 60% of itself, and typically moves a centre by 0.1 eV, or by 0.3 for an early metal's d and 0.7 for a metal's p."}, "notes": ["Our DFT code projects the states on free atoms' orbitals, made orthogonal by Löwdin's method, and our own script averages over energy, so counts and shares are approximate.", "A shell's centre is the mean energy of the middle 80% of its filled states, over all its element's atoms, and its marks are the means around their 10% and 90% points. Its count includes its share of the bonds, so a formally empty shell has one too.", "Energies are from the Fermi level, and states are counted down to −12 eV, or −17 for Y 4d. A shell may have gaps between its marks, so its centre is a mean and needn't be a level. Weight in a distant band can pull a mark far out, and the centre too.", "Densities of states are of both spins, and are converged to about 5%, except beside narrow peaks and in dips. Those at the Fermi level are averaged over about 0.1 eV, so beside a steep edge they take in its tail.", "The rest of the states lies in shells that aren't named, such as most elements' outer s, or in no orbital, as between the atoms. Most metals' empty p shells aren't projected on, so their neighbours' counts and shares take in part of that weight.", "The d shell of Y is wide enough to take in part of the neighbours' states, so its weight in the filled states and at the Fermi level can be too high.", "These states are calculated without spin–orbit coupling, which would split Pt 5d."], "structure": {"cell": {"a": 14.801, "b": 7.409, "c": 7.487}, "sites": [["Y", "4a", 0, 0, 0], ["Y", "16g", 0.1367, 0.1731, 0.3308], ["Rh", "8f", 0, 0.1288, 0.6275], ["Pt", "8d", 0.2027, 0, 0]], "relaxed_in": "r²SCAN", "starting_structure": "a calculated one from the Alexandria database"}, "values": {"filled_shells": {"Y 4d": {"electrons_per_atom": 1.9, "centre_eV": -2.52, "lower_mark_eV": -4.1, "upper_mark_eV": -0.4}, "Rh 4d": {"electrons_per_atom": 8.5, "centre_eV": -2.43, "lower_mark_eV": -3.5, "upper_mark_eV": -1.4}, "Pt 5d": {"electrons_per_atom": 9.0, "centre_eV": -3.55, "lower_mark_eV": -4.1, "upper_mark_eV": -2.7}}, "states_at_the_fermi_level_per_eV_per_atom": 0.51, "mean_states_per_eV_per_atom_in_ranges_from_the_fermi_level": {"−1.5 to 0 eV": 0.51, "−0.3 to 0 eV": 0.49, "0 to 0.3 eV": 0.62, "0 to 1.5 eV": 0.9}, "shares_at_the_fermi_level_percent": {"Y 4d": 59, "Rh 4d": 10, "Pt 5d": 5, "the rest": 27}, "states_at_the_fermi_level_per_eV_per_atom_of_its_element": {"Y 4d": 0.54, "Rh 4d": 0.23, "Pt 5d": 0.11}}, "ground_state": {"method": "r²SCAN", "program": "our DFT code", "energy_above_hull_meV_per_atom": 29, "magnetic_order": "none"}, "notes_on_the_results": {"notes": ["Within 1.5 eV of the Fermi level the density of states, per eV and atom and averaged over about 0.1 eV, is highest (1.31) at +1.15 eV. Within 1.5 eV of the Fermi level it is lowest (0.34) at −0.55 eV."]}, "run_times": {"this_property": ["Our DFT code, r²SCAN single point with density of states (18 atoms, 180 k-points, 900-point k-mesh for the density of states): 72 s on 16 vCPUs (Intel Xeon)."]}}